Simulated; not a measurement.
{"formula": "NdAu3Al7", "space_group": "R-3c", "property": "electric field gradients and quadrupole couplings", "method": {"name": "r²SCAN", "program": "our DFT code", "known_error": "These runs use's own PAW data, which differ from the ground state's."}, "notes": ["The gradients are for atoms at rest. Vzz is the tensor's principal value of largest size. A coupling is the size of eQVzz/h, for the isotope's tabulated quadrupole moment Q (Stone, IAEA, INDC(NDS)-0833, 2021). A site's number counts its element's sites in the structure's order.", "Spin–orbit coupling is left out, which can move the gradients at and beside Au. In our tests it moved some heavy elements' by next to nothing, and Bi's in Bi₂Se₃ by over half.", "In our tests on five metals of lanthanides with 4f in the core, each relaxed in both codes, our DFT code's and VASP's gradients at atoms other than the lanthanide and Pt differed by up to a quarter, and small ones and their asymmetries by more.", "Any hyperfine field from the 4f moments of Nd is left out.", "The remaining notes are on the crystal's structure and ground state.", "Nd is calculated as trivalent, with its 4f electrons held in the core, so their moment and levels are left out. Its PAW file is pslibrary's, regenerated with an added f projector that was set by agreement with VASP.", "The ground state's values with spin–orbit coupling are our DFT code's without it, plus the changes that VASP finds in r²SCAN, since our DFT code can't add it with our PAW files that hold 4f electrons in the core."], "caution": "Some of these results are doubtful; see the notes after them.", "structure": {"cell": {"a": 8.111, "c": 21.089}, "sites": [["Nd", "6b", 0, 0, 0], ["Au", "18e", 0.3225, 0, 0.25], ["Al", "6a", 0, 0, 0.25], ["Al", "36f", 0.0099, 0.2041, 0.1371]], "relaxed_in": "r²SCAN", "starting_structure": "a measured one from the Crystallography Open Database"}, "values": {"sites": {"Nd": {"Vzz_1e21_V_per_m2": null}, "Au": {"Vzz_1e21_V_per_m2": -6.41, "asymmetry": 0.79, "Vzz_axis": "at 23° to its shortest bond (to Al)", "isotope": "197Au", "quadrupole_coupling_size_MHz": 84.8, "highest_NQR_line_MHz": 46.6}, "Al1": {"Vzz_1e21_V_per_m2": -0.51, "asymmetry": 0.0, "isotope": "27Al", "quadrupole_coupling_size_MHz": 1.82, "highest_NQR_line_MHz": 0.547}, "Al2": {"Vzz_1e21_V_per_m2": 2.22, "asymmetry": 0.65, "isotope": "27Al", "quadrupole_coupling_size_MHz": 7.85, "highest_NQR_line_MHz": 2.2}}}, "ground_state": {"method": "r²SCAN", "program": "our DFT code", "energy_above_hull_meV_per_atom": 14, "magnetic_order_without_4f_moments": "none"}, "notes_on_the_results": {"notes": ["In 10²¹ V/m², Vzz comes out as +2.88 (asymmetry 0.00) at Nd. That isn't given as a value, since the 4f electrons are frozen as a round shell, which leaves out their own gradient.", "At Au, a coarser mesh of k-points changes the gradient by 7%.", "By Löwdin's projections in our DFT code, Au's d orbitals hold 9.49 electrons, and dxy + dx²−y² − (dxz + dyz)/2 − dz² is 0.00, with z along the axis of Vzz. These counts move charge from anions to cations, so they compare only between sites with like neighbours, and to about 0.03 electron. A positive imbalance makes Vzz more positive, but uneven p orbitals, which aren't counted, often outweigh it.", "The gradient at Au is less sure than the known error says. Those of linear gold(I) were 11 to 38% too small, and those of square-planar gold(III) up to 1.9 mm/s off, most of all where the measured one is near zero.", "At Al1 and Al2, a coarser mesh of k-points may change the gradient by up to a quarter, or by 0.04 × 10²¹ V/m² where it is small."]}, "run_times": {"this_property": ["Our DFT code, r²SCAN single point with electric field gradients (22 atoms, 8×8×8 k-mesh): 63 s on 4 vCPUs (Intel Xeon).", "Our DFT code, r²SCAN single point with electric field gradients on a coarser k-mesh as a check (22 atoms, 6×6×6 k-mesh): 62 s on 4 vCPUs (Intel Xeon).", "Our DFT code, r²SCAN single point (22 atoms, 6×6×6 k-mesh): 23 s on 16 vCPUs (AMD EPYC).", "Together these used 14 vCPU-minutes."]}}